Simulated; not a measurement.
{"formula": "Tl3GdBr6", "space_group": "C2", "property": "magnetic ground state among collinear orders", "method": {"name": "r²SCAN+rVV10", "program": "dft", "known_error": "On compounds whose moments are Gd's in our tests, it told rightly whether a magnet has a net moment or is an antiferromagnet in 74 of 88, and gave a net moment to 14 of the 68 antiferromagnets. Its competing phases and elements may have used any of our builds. Put on one zero, their energies agreed within 0.13 meV per atom in nine of ten, but about one magnetic run in fifty ended in another state."}, "notes": ["The moments are spins alone, and a site's is that within a sphere whose radius is about 0.4 of its atom's shortest bond.", "The values with spin–orbit coupling rest on a further run, with no atom moved and the spins started along c. All the others leave it out.", "Without spin–orbit coupling, the gap in r²SCAN+rVV10 of a halide of Tl or Pb is typically about 10% too narrow.", "With spin–orbit coupling a gap in r²SCAN+rVV10 is usually too narrow, so it needn't be nearer the real one than the gap without."], "caution": "Some of these results are doubtful; see the notes after them.", "values": {"magnetic_order": "ferromagnetic", "kind_of_order_is_decided_in_this_method": false, "net_moment_μB_per_formula_unit": 7.0, "magnetisation_T": 0.21, "site_moments_μB": {"Gd": 6.97}, "with_spin_orbit": {"sizes_of_spin_moments_μB": {"Gd": 6.95}, "net_spin_moment_μB_per_formula_unit": 6.98}, "without_it_on_the_same_k_points": {"sizes_of_spin_moments_μB": {"Gd": 6.97}, "net_spin_moment_μB_per_formula_unit": 7.0}}, "structure": {"cell": {"a": 8.029, "b": 13.914, "c": 7.384, "beta": 112.96}, "sites": [["Tl", "2a", 0, 0, 0], ["Tl", "2a", 0, 0.3323, 0], ["Tl", "2b", 0, 0.8444, 0.5], ["Gd", "2a", 0, 0.662, 0], ["Br", "4c", 0.2058, 0.6631, 0.7629], ["Br", "4c", 0.2334, 0.8066, 0.2372], ["Br", "4c", 0.2297, 0.52, 0.2436]], "relaxed_in": "r²SCAN+rVV10", "starting_structure": "a calculated one, made by putting other elements into a structure from the Materials Project or the Crystallography Open Database and relaxing it with the learned potential PET-OMat"}, "ground_state": {"method": "r²SCAN+rVV10", "program": "dft", "energy_above_hull_meV_per_atom": 73}, "notes_on_the_results": {"notes": ["Another structure of this formula, one built by analogy with a form of Tl₃YBr₆, in space group P2_1/c, lies 37 meV per atom below the crystal.", "The magnetic order is undecided, since the lowest states are too close to rank with confidence. One of them has opposed spins and no net moment, and the values are for another. The spins lie 7.4 Å or more apart and hardly couple, so they would be paramagnetic at all but the lowest temperatures.", "This is the lowest state found from ten collinear starts. With the full k-points, and relaxed only where that promised a gain, the best other state, in which the share of Gd–Gd pairs that are opposed is none at 7.38 Å and 2/3 at 8.03 Å, lies within 0.1 meV per Gd of it."]}}